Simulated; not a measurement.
{"formula": "MgSe", "space_group": "F-43m", "property": "Raman spectrum", "method": {"name": "harmonic modes at Γ, from force constants by displacements in r²SCAN+rVV10, and Born charges and Raman tensors by perturbation theory in r²SCAN, with Placzek's formula for a powder's areas at 532 nm and 300 K, off resonance", "program": "The DFT code, with our own scripts for the modes, their symmetries and their areas", "known_error": "In our tests on 40 insulators, half of 110 measured Raman lines were met within 1.4%, and nine in ten within 7%; the line of largest area was the one that is measured strongest in 8 of 10 crystals (whose spectra we took from memory), and no efficiency was set against a measured one."}, "notes": ["Stability away from Γ wasn't calculated.", "The remaining notes are on the crystal's structure and ground state.", "The gap in r²SCAN+rVV10 is typically 20 to 30% too narrow, by our tests."], "values": {"lines_allowed_by_symmetry": 1, "strongest_line_cm-1": 277, "strongest_line_percent_of_area": 100, "strongest_line_efficiency_1e-9_per_cm_per_sr": 30, "total_efficiency_1e-9_per_cm_per_sr": 30, "lines": [{"frequency_cm-1": 277, "symmetry": "T2", "area_percent_of_strongest": 100, "kinetic_energy_and_motion": "Mg 76%, Se 24%"}], "optical_modes_by_where_symmetry_allows_them": {"Raman and infrared": "T2"}, "mean_electronic_permittivity": 4.24}, "measured": ["Measured on MgSe (rock-salt, Fm-3m): electronic permittivity 5.95.", "Measured on MgSe (rock salt, Fm-3m): electronic permittivity 5.9."], "structure": {"cell": {"a": 5.929}, "sites": [["Mg", "4a", 0, 0, 0], ["Se", "4c", 0.25, 0.25, 0.25]], "relaxed_in": "r²SCAN+rVV10", "starting_structure": "a calculated one from the Open Quantum Materials Database"}, "ground_state": {"method": "r²SCAN+rVV10", "program": "dft", "energy_above_hull_meV_per_atom": 24, "magnetic_order": "none"}, "notes_on_the_results": {"notes": ["Polar modes are given at their transverse frequencies, with only the Raman area that is scattered near those. Their longitudinal and oblique waves scatter at other frequencies, up to 345 cm⁻¹, and are left out of the lines, the total and the shares.", "The remaining notes are on the crystal's structure and ground state.", "The crystal lies 24 meV per atom above another structure of this formula, a measured one (COD 9008673) in space group Fm-3m."]}, "run_times": {"this_property": ["r²SCAN+rVV10 finite-difference Γ-point phonons with their ground state (2 atoms, 6×6×6 k-mesh): 11 s on 4 vCPUs (AMD EPYC).", "r²SCAN DFPT permittivity and Born charges with their ground state (2 atoms, 6×6×6 k-mesh, 6×6×6 k-mesh for the field's response in a reduced basis): 12 s on 4 vCPUs (AMD EPYC).", "r²SCAN DFPT Raman tensors and χ⁽²⁾ with their ground state (2 atoms, 4×4×4 k-mesh, 8×8×8 k-mesh for the field's response in a reduced basis): 40 s on 16 vCPUs (AMD EPYC).", "Together these used 12 vCPU-minutes."]}}